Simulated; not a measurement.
{"formula": "BaSrCoO4", "space_group": "P2_1/m", "property": "relaxed structure and formation energy", "method": {"name": "r²SCAN+U (U = 2.3 eV on Co)", "program": "dft", "known_error": "On oxides and halides with a U in our tests, it missed measured formation enthalpies by 0.03 eV per atom and volumes by 1% on average. Its competing phases and elements may have used one too. Put on one zero, their energies agreed within 0.13 meV per atom in nine of ten, but about one magnetic run in fifty ended in another state."}, "notes": ["A learned potential took the relaxation's first steps, and DFT finished it. No distortion of lower symmetry was looked for, except any that an order of spins or orbitals brings, so the crystal may be unstable against one.", "The hull is built from a list of measured and predicted phases of these elements, in the same method. Most of those were relaxed by a learned potential and then loosely by DFT, which in a few left the potential's cell as it was.", "The energies of the metals with a U, and of O₂, F₂ and Cl₂, each have a shift that is fitted to measured formation enthalpies.", "A label such as O1 counts that element's sites, in the structure's order.", "The formation energy is relative to bcc Ba, fcc Sr (ferromagnetic in r²SCAN, unlike the real metal; the moments lower that metal by about 8 meV per Sr atom), Co's fitted energy and O₂'s fitted energy.", "Our list of phases has no other structure of this formula, so none was compared.", "Its gap is called direct or indirect in the zone of the magnetic cell, which is twice as large as the crystal's primitive cell and folds its bands.", "In our tests on oxides, the gap in r²SCAN with a U missed measured ones by 0.5 eV on average, and was about as often too wide as too narrow.", "r²SCAN+U can choose the wrong magnetic order, or give one to a crystal that really has none."], "values": {"formation_energy_eV_per_atom": -2.226, "energy_above_hull_meV_per_atom": 50, "band_gap_eV": 1.95, "gap_is_direct": false, "least_direct_gap_eV": 1.97, "density_g_per_cm3": 4.93, "volume_Å3_per_atom": 16.75, "magnetic_order": "antiferromagnetic", "kind_of_order_is_decided_in_this_method": true, "net_moment_μB_per_formula_unit": 0.0, "dimensions_of_bonding": 3, "is_polar": false, "nearest_neighbours_Å": {"Co–O": 1.78, "Sr–O": 2.5, "Ba–O": 2.69}, "neighbours": {"Ba": "8 O at 2.69 to 3.04 Å", "Sr": "8 O (6 at 2.50 to 2.69 and 2 at 3.15 Å) and 2 Co at 3.08 and 3.10 Å [1 more O at 3.39 Å]", "Co": "4 O (1 at 1.78 and 3 at 1.80 Å) [CoO₄ tetrahedron, angles 101 to 113°]", "O1": "1 Co at 1.78 Å, 3 Sr (1 at 2.56 and 2 at 3.15 Å) and 1 Ba at 2.70 Å", "O2": "1 Co at 1.80 Å, 1 Sr at 2.51 Å and 3 Ba (1 at 2.69 and 2 at 3.04 Å)", "O3": "1 Co at 1.80 Å, 2 Sr at 2.50 and 2.69 Å and 2 Ba at 2.79 and 2.88 Å"}, "shortest_distances_of_other_pairs_Å": {"Ba–Co": 3.41, "Ba–Sr": 3.62, "Sr–Sr": 3.66}, "lowest_mixture_of_other_formulas": [{"formula": "BaSr2CoO5", "space_group": "I4/mcm", "share_of_atoms": 0.643, "formation_energy_eV_per_atom": -2.454, "structure_is_from": "Alexandria"}, {"formula": "BaCoO3", "space_group": "P6_3/mmc", "share_of_atoms": 0.357, "formation_energy_eV_per_atom": -1.956, "structure_is_from": "the Materials Project"}], "energy_above_that_mixture_meV_per_atom": 50}, "structure": {"cell": {"a": 5.803, "b": 5.835, "c": 7.318, "beta": 108.9}, "sites": [["Ba", "2e", 0.2086, 0.25, 0.428], ["Sr", "2e", 0.2988, 0.25, 0.961], ["Co", "2e", 0.7378, 0.25, 0.8078], ["O", "2e", 0.9116, 0.25, 0.0573], ["O", "2e", 0.9333, 0.25, 0.6614], ["O", "4f", 0.4695, 0.5119, 0.2428]], "relaxed_in": "r²SCAN+U (U = 2.3 eV on Co)", "before_relaxation": {"source": "a calculated one from the Alexandria database", "space_group": "P2_1/m", "cell": {"a": 5.875, "b": 5.925, "c": 7.364, "beta": 108.64}, "sites": [["Ba", "2e", 0.2127, 0.25, 0.4285], ["Sr", "2e", 0.299, 0.25, 0.9605], ["Co", "2e", 0.7413, 0.25, 0.8097], ["O", "2e", 0.9156, 0.25, 0.0575], ["O", "2e", 0.9352, 0.25, 0.6622], ["O", "4f", 0.4649, 0.5138, 0.2401]]}}, "notes_on_the_results": {"notes": ["Through its 8 O, Ba shares faces with 2 Sr, edges with 4 Ba, 2 Sr and 3 Co, and corners with 2 Ba, 4 Sr and 2 Co. Through its 8 O, Sr shares faces with 2 Ba, edges with 2 Ba, 4 Sr and 4 Co, and corners with 4 Ba and 2 Sr. Through its 4 O, Co shares edges with 3 Ba and 4 Sr, and corners with 2 Ba.", "Occupations of the d shells' natural orbitals, out of 1 for each spin, with U = 2.3 eV on Co: Co, majority 1.00 × 2, 0.99 × 3 and minority 0.47, 0.44, 0.42, 0.32, 0.31."]}, "run_times": {"relaxation_and_ground_state": ["The learned potential PET-OMat, first guess at the structure, which DFT may not use (14 atoms): 8 s on 4 vCPUs (AMD EPYC).", "r²SCAN+U single point, 8 runs (14 atoms): from 14 s (40 k-points, light settings) to 24 s (48 k-points, spin-polarised) on 4 vCPUs (AMD EPYC), summing to 2.5 min.", "r²SCAN+U single point, 14 runs (spin-polarised): from 9 s (28 atoms, 24 k-points, light settings) to 36 s (28 atoms, 100 k-points) on 16 vCPUs (AMD EPYC), summing to 3.4 min.", "r²SCAN+U relaxation (14 atoms, 40 k-points, spin-polarised, 6 steps): 13 s on 16 vCPUs (AMD EPYC).", "r²SCAN+U single point with band energies, 2 runs (28 atoms, 100 k-points, spin-polarised): 43 s (bands at 23 k-points) and 1.7 min (bands at 110 k-points) on 16 vCPUs (AMD EPYC).", "Together these used 1.8 vCPU-hours."]}}